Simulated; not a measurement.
{"formula": "MgNi4Cu", "space_group": "F-43m", "property": "pair of antisites", "of": {"defect": "Cu and Mg on each other's sites", "charge": 0}, "method": {"name": "r²SCAN supercell, relaxed in a fixed cell", "program": "dft", "known_error": "It wasn't checked against measurement; in our tests larger cells changed it by up to 0.52 eV, and may change it by more where the two atoms aren't neighbours or leave their sites."}, "notes": ["Two nearby atoms of unlike elements, from among Cu, Mg and Ni, were exchanged in a ferromagnetic supercell of 48 atoms that repeats every 9.3 Å, and all atoms were relaxed in the fixed cell."], "caution": "The crystal's structure or ground state is in some doubt; see the notes after the results.", "structure": {"cell": {"a": 6.607}, "sites": [["Mg", "4a", 0, 0, 0], ["Ni", "16e", 0.6247, 0.6247, 0.6247], ["Cu", "4c", 0.25, 0.25, 0.25]], "relaxed_in": "r²SCAN", "starting_structure": "a calculated one from the Alexandria database"}, "values": {"energy_to_exchange_two_nearby_atoms_eV": 0.16}, "ground_state": {"method": "r²SCAN", "program": "dft", "energy_above_hull_meV_per_atom": 87, "magnetic_order": "ferromagnetic", "kind_of_order_is_decided_in_this_method": false}, "notes_on_the_results": {"notes": ["The cheapest pair is Cu–Mg (2.86 Å), whose exchange takes 0.16 eV.", "The mean distance to the atoms that were nearest to each site goes from 2.77 to 2.80 Å with Mg on Cu's site (3 Mg, 1 Cu and 12 Ni, which end at 2.71 to 2.95 Å) and from 2.77 to 2.74 Å with Cu on Mg's site (12 Ni, 1 Mg and 3 Cu, which end at 2.66 to 2.84 Å).", "A learned potential (PET-OMat) gave DFT its first guesses, and found no other low minimum by pushing the atoms around this pair, leaving aside any in which it goes back. Also relaxed: Cu–Ni (2.74 Å), 0.15 eV higher. That comparison is only on the relaxation's coarser k-points. A further pair was relaxed only with that potential, which puts Mg–Ni (2.74 Å) higher, though it can misrank them.", "The remaining notes are on the crystal's structure and ground state.", "The magnetic order is undecided, since the lowest states are too close to rank with confidence. DFT often gives a metal weak moments that the real one lacks, so this one's may not be real."]}, "run_times": {"this_property": ["The learned potential PET-OMat, relaxations of a supercell with an antisite pair (48 atoms, 3 defect positions): 30 s on 16 vCPUs (Intel Xeon).", "r²SCAN relaxation in a fixed cell, 5 runs (48 atoms, 3×3×3 k-mesh, spin-polarised, 4 steps): 33 s to 3.3 min each on 16 vCPUs, summing to 6.1 min.", "r²SCAN single point, 6 runs (48 atoms, spin-polarised): from 27 s (3×3×3 k-mesh) to 2.2 min (6×6×6 k-mesh) on 16 vCPUs (AMD EPYC), summing to 6.2 min.", "r²SCAN single point, 3 runs (6 atoms, spin-polarised): from 4 s (6×6×6 k-mesh) to 12 s (12×12×12 k-mesh) on 4 vCPUs (AMD EPYC), summing to 20 s.", "Together these used 3.5 vCPU-hours.", "Its runs, timed or not, include those on the perfect crystal."]}}